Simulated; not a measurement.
{"reaction": "Mg(NMe2)2 → Mg(NMe2) + NMe2", "what": "Loss of NMe2 from bis(dimethylamido)magnesium as a radical, in the gas", "ligands": {"NMe2": "dimethylamido"}, "about": "Each species is calculated as one uncharged molecule in vacuum, in its lowest form found, whatever its form in a real solid, liquid or vapour. Molecules are chosen to fill series, and some have never been made.", "series": ["Loss of NMe2 from M(NMe2)2 as a radical, in the gas", "Loss of X from MgX2 as a radical, in the gas", "Loss of NMe2 from Mg(NMe2)Z as a radical, in the gas"], "method": {"program": "The DFT code, in Gaussian basis sets, with all electrons and scalar relativity (X2C).", "structures": "Shapes, conformers and spins were searched with the learned potential OrbMol-v2. The lowest few of each spin were then relaxed in PBE0-D3(BJ), which also gave the harmonic vibrations. That used x2c-TZVPPall on C and H, and the energies' basis on other atoms.", "energies": "Single points on those structures, each with a search for lower electronic states, in x2c-TZVPPall (quadruple zeta from K on) with added diffuse functions, and with no counterpoise correction. Open shells are unrestricted, and so is a singlet where that lowers it. Each species has the spin that is lowest in ωB97M-V, which is the main method. ωB97M(2) is a double hybrid.", "CCSD(T)": "On restricted Hartree–Fock orbitals, in x2c-TZVPPall, plus MP2's change on going to x2c-QZVPPall with added diffuse functions. Hf to Hg instead have cc-pwCVTZ-PP and cc-pwCVQZ-PP, with core potentials. The valence is correlated, with any shells just under it, and the rest is frozen. It isn't extrapolated to a complete basis.", "thermal_terms": "An ideal gas at 1 bar, of rigid rotors with PBE0-D3(BJ)'s unscaled harmonic vibrations. The entropy of modes under about 100 cm⁻¹ is damped by Grimme's formula. Only one conformer counts, so entropies and free energies of floppy molecules are rough. All the methods share these terms, and the spin–orbit shift.", "charges_and_bond_orders": "Intrinsic charges and spin populations come from the DFT code's own form of intrinsic atomic orbitals, and bond orders are Wiberg–Mayer indices in similar orbitals.", "spin_orbit_coupling": "Only degenerate radicals' first-order lowering is counted, from their PBE0 orbitals, or for a free atom from the DFT code's built-in PBE atom."}, "check_against_measurements": "This reaction counts as unchecked, as the check had too few cases like it. On 36 measured main-group bond enthalpies (nearly all to H, halogens or alkyls, and none of them to Ga or In), ωB97M-V is off by a mean of 10 kJ/mol (3.1%), and passes the marks that were set beforehand.", "check_of_the_search": "Of 139 random reactions that were searched again, with 2.5 times the effort and other random starts, 0 of 263 species and 2 of 32 saddles came out over 4 kJ/mol lower. The largest fall in a barrier was 41 kJ/mol (13%). The reaction enthalpies moved by a mean of 0.1 kJ/mol (0.04%). That leaves out 1 whose repeat hadn't ended.", "products_less_reactants": {"enthalpy_at_298_K_kJ_per_mol": {"ωB97M-V": 283.8, "PBE0-D3(BJ)": 256.9, "r²SCAN-D4": 248.1, "ωB97M(2)": 272.5, "CCSD(T)": 285.7}, "agreement": "The 5 values agree on its sign. They span 38 kJ/mol, or 13% of ωB97M-V's.", "its_parts_kJ_per_mol": {"ωB97M-V electronic energy": 293.6, "spin–orbit shift": 0.0, "PBE0-D3(BJ) zero-point energy": -10.6, "heating to 298 K": 0.9}, "PBE0-D3(BJ)_entropy_at_298_K_J_per_mol_K": 180, "ωB97M-V_Gibbs_energy_at_1_bar_kJ_per_mol": {"298 K": 230, "500 K": 192, "700 K": 155}, "D3(BJ)_dispersion's_part_of_PBE0's_value_kJ_per_mol": 5.3}, "the_broken_bond_in_PBE0-D3(BJ)": {"ligand": "NMe2", "distances_Å": {"Mg–N": 1.894}, "bond_order": 0.39, "relaxed_force_constant_N_per_m": 267, "ligand's_intrinsic_charge_e": -0.81, "ligand's_Bader_charge_e": -0.84, "electronic_energy_to_part_the_unrelaxed_fragments_kJ_per_mol": 267, "their_relaxation_afterwards_kJ_per_mol": {"the rest": 0, "the ligand": -2}}, "ceilings_on_the_rate": {"method": "A rough ceiling, as no path was searched: the equilibrium constant, times the rate at which the two products would rejoin if every collision of hard spheres 5 Å across did so, and at most kT/h. A barrier to rejoining, a change of spin or the need to line up makes the real rate lower, perhaps by powers of ten. It's the forward rate alone, in the high-pressure limit, so a small molecule at a reactor's pressure can be far slower, and a surface far faster. The rates aren't checked against measurements, and an error of 10 kJ/mol changes one 8-fold at 300 °C. The methods share their entropies, whose error can be tenfold too, and isn't in the spread.", "200 °C": {"log10_of_the_rate_per_s": {"ωB97M-V": -11.9, "PBE0-D3(BJ)": -8.9, "r²SCAN-D4": -8.0, "ωB97M(2)": -10.7, "CCSD(T)": -12.1}, "spread_across_methods_in_powers_of_ten": 4.2, "in_ωB97M-V": {"set_by": "the products' parting", "ΔH_kJ_per_mol": 282, "log10_of_the_prefactor_of_exp(−ΔH/RT)_per_s": 19.2}}, "300 °C": {"log10_of_the_rate_per_s": {"ωB97M-V": -6.4, "PBE0-D3(BJ)": -4.0, "r²SCAN-D4": -3.2, "ωB97M(2)": -5.4, "CCSD(T)": -6.6}, "spread_across_methods_in_powers_of_ten": 3.4, "in_ωB97M-V": {"set_by": "the products' parting", "ΔH_kJ_per_mol": 281, "log10_of_the_prefactor_of_exp(−ΔH/RT)_per_s": 19.2}}, "400 °C": {"log10_of_the_rate_per_s": {"ωB97M-V": -2.6, "PBE0-D3(BJ)": -0.5, "r²SCAN-D4": 0.2, "ωB97M(2)": -1.7, "CCSD(T)": -2.7}, "spread_across_methods_in_powers_of_ten": 2.9, "in_ωB97M-V": {"set_by": "the products' parting", "ΔH_kJ_per_mol": 280, "log10_of_the_prefactor_of_exp(−ΔH/RT)_per_s": 19.1}}}, "species": [{"species": "Mg(NMe2)2", "name": "bis(dimethylamido)magnesium", "formula": "C4H12MgN2", "spin": "singlet", "starts_relaxed": {"by the learned potential": 32, "by DFT, until clearly higher": 1}, "in_PBE0-D3(BJ)": {"bonds_to_the_centre": [{"ligand": "NMe2", "count": 2, "distances_Å": {"Mg–N": 1.894}, "bond_order": 0.39, "relaxed_force_constant_N_per_m": 267, "ligand's_intrinsic_charge_e": -0.81}], "angles_degrees": {"N–Mg–N": [180]}, "centre's_charge_e": {"intrinsic": 1.62, "Bader": 1.68}, "dipole_moment_D": 0.03, "highest_filled_level_eV": -5.43, "orbital_gap_eV": 4.47, "zero_point_energy_kJ_per_mol": 424.4, "entropy_at_298_K_J_per_mol_K": 411, "strongest_harmonic_infrared_bands_[cm⁻¹,km/mol]": [[1018, 226], [1217, 159], [2933, 601], [2950, 305], [3057, 189]], "atoms_Å": "Mg 0.000 0.000 0.000; C -0.494 -0.305 -2.903; N 0.435 -0.362 -1.808; C 1.743 -0.736 -2.274; H -1.497 -0.020 -2.567; H -0.593 -1.274 -3.421; H -0.194 0.429 -3.671; H 2.146 -0.022 -3.013; H 1.747 -1.725 -2.763; H 2.466 -0.784 -1.452; C -0.907 -0.600 2.752; N -0.430 0.373 1.807; C -0.316 1.666 2.427; H -0.235 -0.706 3.620; H -0.998 -1.592 2.298; H -1.900 -0.341 3.157; H -1.281 2.031 2.817; H 0.383 1.661 3.281; H 0.048 2.421 1.722"}}, {"species": "Mg(NMe2)", "name": "(dimethylamido)magnesium", "formula": "C2H6MgN", "spin": "doublet", "⟨S²⟩_in_ωB97M-V": 0.751, "starts_relaxed": {"by the learned potential": 16, "by DFT, until clearly higher": 1}, "in_PBE0-D3(BJ)": {"bonds_to_the_centre": [{"ligand": "NMe2", "count": 1, "distances_Å": {"Mg–N": 1.914}, "bond_order": 0.37, "relaxed_force_constant_N_per_m": 244, "ligand's_intrinsic_charge_e": -0.87}], "centre's_charge_e": {"intrinsic": 0.87, "Bader": 0.84}, "centre's_intrinsic_spin_population": 0.87, "dipole_moment_D": 1.48, "highest_filled_level_eV": -5.21, "orbital_gap_eV": 2.88, "zero_point_energy_kJ_per_mol": 211.1, "entropy_at_298_K_J_per_mol_K": 311, "strongest_harmonic_infrared_bands_[cm⁻¹,km/mol]": [[1000, 102], [1217, 54], [2932, 313], [2947, 145], [3050, 76]], "atoms_Å": "Mg 0.000 0.000 0.000; C 2.465 0.865 -1.423; N 1.072 0.523 -1.497; C 0.592 0.625 -2.848; H 3.095 0.204 -2.042; H 2.664 1.895 -1.765; H 2.842 0.793 -0.396; H -0.470 0.364 -2.916; H 1.132 -0.046 -3.538; H 0.699 1.644 -3.256"}}, {"species": "NMe2", "name": "dimethylaminyl radical", "formula": "C2H6N", "smiles": "C[N]C", "spin": "doublet", "⟨S²⟩_in_ωB97M-V": 0.754}], "run_times": ["search over shapes, conformers and spins, with the learned potential OrbMol-v2, 3 runs (9 to 19 atoms): 11 to 78 s each on 4 vCPUs (AMD EPYC).", "PBE0-D3(BJ) relaxations and vibrations, in the DFT code (19 atoms): 42 s on 8 vCPUs (AMD EPYC).", "single points in four functionals, with PBE0's charges and bond orders, in the DFT code (19 atoms): 56 s on 8 vCPUs (AMD EPYC).", "PBE0-D3(BJ) relaxations and vibrations, in the DFT code, 2 runs (9 to 10 atoms): 16 to 85 s each on 4 vCPUs (AMD EPYC).", "single points in four functionals, with PBE0's charges and bond orders, in the DFT code, 2 runs (9 to 10 atoms): 31 to 57 s each on 4 vCPUs (AMD EPYC).", "CCSD(T) in a triple-zeta basis, and MP2 in a quadruple-zeta one, in the DFT code (19 atoms): 221 s on 16 vCPUs (AMD EPYC).", "CCSD(T) in a triple-zeta basis, and MP2 in a quadruple-zeta one, in the DFT code, 2 runs (9 to 10 atoms): 28 to 100 s each on 8 vCPUs (AMD EPYC).", "PBE0-D3(BJ) single points of the two unrelaxed fragments, in the DFT code (10 atoms): 7 s on 4 vCPUs (AMD EPYC)."]}